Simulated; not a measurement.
{"formula": "Y2NpO6", "space_group": "Immm", "property": "band gap", "method": {"name": "HSE06, without phonons or spin–orbit coupling", "program": "dft", "known_error": "We have no test on such magnets, and in our tests on four magnetic dioxides of actinides HSE06 missed the measured gap by 0.3 eV on average."}, "notes": ["The least direct gap is taken within one spin.", "HSE06's band edges were sought on its k-mesh, at points where the ground state's bands lie at or near their edges, and where its own levels pointed to a narrower gap. So a place that symmetry doesn't fix is usually taken from those bands, and is only rough.", "HSE06 with spin–orbit coupling isn't set up here for magnets.", "Spin–orbit coupling, which is left out, splits a partly filled f shell, and may change this gap markedly.", "Coordinates of k are in the reciprocal axes of the conventional cell.", "The remaining notes are on the crystal's structure and ground state.", "A partly filled 5f shell has several states in r²SCAN, and a calculation can end in one that is up to 0.1 eV per atom above the lowest, with another gap and another ranking of the magnetic orders.", "The ground state's moments on neptunium are the spins alone, without the orbital moments that spin–orbit coupling brings. The real moments on neptunium, and their order, may be quite different, or they may vanish.", "r²SCAN puts the filled 5f levels of neptunium too high and the empty ones too low, so the real gap may be much wider than r²SCAN's, as it was by 1.5 to 2 eV in our tests of three dioxides.", "r²SCAN can choose the wrong magnetic order, or give one to a crystal that really has none."], "caution": "The crystal's structure or ground state is in some doubt; see the notes after the results.", "values": {"band_gap_eV": 2.29, "gap_type": "indirect", "valence_top_at": "zone-boundary point k = (0, 0.5, 0.5)", "conduction_bottom_at": "zone-boundary point k = (0.5, 0, 0.5)", "least_direct_gap_eV": 2.54, "least_direct_gap_at": "near k = (0.33, 0, 0)", "band_gap_with_spin_orbit_eV": null}, "structure": {"cell": {"a": 3.872, "b": 5.301, "c": 10.925}, "sites": [["Y", "4i", 0, 0, 0.3359], ["Np", "2a", 0, 0, 0], ["O", "4h", 0, 0.2688, 0.5], ["O", "8l", 0, 0.2417, 0.1555]], "relaxed_in": "r²SCAN", "starting_structure": "a calculated one, made by putting other elements into a structure from the Materials Project or the Crystallography Open Database and relaxing it with the learned potential PET-OMat"}, "ground_state": {"method": "r²SCAN", "program": "dft", "energy_above_hull_meV_per_atom": 0, "band_gap_eV": 0.63, "band_gap_with_spin_orbit_eV": 0.46, "magnetic_order": "ferromagnetic", "kind_of_order_is_decided_in_this_method": false}, "notes_on_the_results": {"notes": ["Both edges belong to the majority spin.", "The remaining notes are on the crystal's structure and ground state.", "The magnetic order is undecided, since the lowest states are too close to rank with confidence.", "The gap depends on the order: in r²SCAN and on the same k-points, another state, with opposed spins and no net moment, has a gap that is 0.09 eV wider."]}, "run_times": {"this_property": ["HSE06 single point with band energies, 2 runs (9 atoms, 72 k-points, bands at 2 k-points, spin-polarised): 1.8 to 1.9 min each on 16 vCPUs (AMD EPYC).", "PBEsol+U single point, 2 runs (9 atoms, 32 k-points, spin-polarised): 4 to 10 s each on 4 vCPUs (Intel Xeon).", "PBEsol+U search for the lowest filling of the orbitals (9 atoms, 32 k-points, spin-polarised, light settings): 44 s on 4 vCPUs (Intel Xeon 6975P-C).", "Together these used 64 vCPU-minutes."]}}